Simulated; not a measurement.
{"formula": "IrO2", "space_group": "P4_2/mnm", "property": "Raman spectrum", "method": {"name": "harmonic modes at Γ, from force constants by perturbation theory in r²SCAN", "program": "The DFT code, with our own scripts for the modes and their symmetries", "known_error": "In our tests on 8 metals, half of 23 measured Raman lines were met within 2.1%, but three were 13 to 15% off."}, "notes": ["The lines' areas aren't calculated.", "The k-points can move a metal's low modes far: in our tests a denser mesh raised one by half in one metal, and made a large imaginary one real in another.", "The values leave out spin–orbit coupling."], "caution": "Some of these results are doubtful; see the notes after them.", "values": {"lines_allowed_by_symmetry": 4, "strongest_line_cm-1": null, "strongest_line_percent_of_area": null, "strongest_line_efficiency_1e-9_per_cm_per_sr": null, "total_efficiency_1e-9_per_cm_per_sr": null, "lines": [{"frequency_cm-1": 180, "symmetry": "B1g", "kinetic_energy_and_motion": "O 100%"}, {"frequency_cm-1": 569, "symmetry": "Eg", "kinetic_energy_and_motion": "O 100%; stretches Ir–O"}, {"frequency_cm-1": 727, "symmetry": "B2g", "kinetic_energy_and_motion": "O 100%; stretches Ir–O"}, {"frequency_cm-1": 754, "symmetry": "A1g", "kinetic_energy_and_motion": "O 100%; stretches Ir–O"}], "optical_modes_by_where_symmetry_allows_them": {"Raman": "A1g + B1g + B2g + Eg", "infrared": "A2u + 3Eu", "neither Raman nor infrared": "A2g + 2B1u"}}, "structure": {"cell": {"a": 4.487, "c": 3.162}, "sites": [["Ir", "2a", 0, 0, 0], ["O", "4f", 0.3086, 0.3086, 0]], "relaxed_in": "r²SCAN", "starting_structure": "a measured one from the Crystallography Open Database"}, "measured": ["The measured highest Raman-active phonon that isn't an LO mode is about 752 cm⁻¹, by Raman scattering (quoted by Coughlin et al., Advanced Science, 2022).", "A measured frequency includes anharmonicity, which a harmonic one leaves out, and a mode that the measurement doesn't see can lie higher."], "ground_state": {"method": "r²SCAN", "program": "dft", "energy_above_hull_meV_per_atom": 0, "magnetic_order": "none"}, "notes_on_the_results": {"notes": ["This crystal's measured lines, matched by symmetry and order, are as quoted by Živalj et al. (PMC12268459).", "In r²SCAN the crystal has no gap, so any laser would be in resonance.", "A separate calculation of its harmonic spectrum, by frozen waves, found no imaginary mode at its own wavevectors."]}, "run_times": {"this_property": ["r²SCAN DFPT Γ-point phonons with their ground state (6 atoms, 1,408 k-points): 66 s on 16 vCPUs (AMD EPYC)."]}}